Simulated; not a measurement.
{"material": "AlN with Lu on 16.7% of the cation sites, as a (0001) film at +1% biaxial strain", "series": ["AlN with 8 X on cation sites, in a cell of 48 formula units, as a film at +1% strain: the element X changes", "AlN with n Lu on cation sites, in a cell of 48 formula units, as a film at +1% strain: the number n changes", "AlN with 8 Lu on cation sites, in a cell of 48 formula units, as a film: the strain changes"], "method": "Plane-wave PAW DFT in our DFT code, with static nuclei, in a neutral periodic cell of 48 formula units, Al40Lu8N48. Structures were searched with the learned potential PET-MAD, which also proposed the steps, and relaxed on r²SCAN+rVV10's forces at the k-point (¼, ¼, ¼). Values in r²SCAN, PBEsol and LDA are each relaxed again in that functional, on its own lattice, and HSE06's are single points on the r²SCAN+rVV10 structures. Energies, gaps and charges are taken on four k-points that include Γ, after a search for lower electronic states, which also tries spin in the main method, and in the others if the gap is narrow. A gap is between the last filled and the first empty level there, a defect's included. The smooth cutoff is centred at 570 eV, or 510 eV in HSE06. The film is a bulk cell with no surfaces, whose plane is held at this strain from the same composition's stress-free wurtzite phase (positive is tensile). Its height is free. The cations are in one fixed quasi-random arrangement. Coordinations are Hoppe's effective ones, with their weighted bond lengths. The dopants' and vacancies' sites aren't searched again in the reversed state, so it can differ in energy. Uniform reversal is a climbing elastic band on which the columns of atoms along c are held in step. The atoms are otherwise free. A barrier is its top over the starting state. That top wasn't tested for a second unstable direction, so a lower way may lie beside it. The polarisation is half the charge that a reversal moves along c, by Berry phases. Those phases, and the images' and the reversed state's energies, are at (¼, ¼, ¼). The steepest slope is the field along c at which the band's own path would run downhill throughout. Nothing is relaxed in a field, so it only estimates the intrinsic coercive field. Real films switch by nuclei and moving walls, at lower fields. The free path holds no atoms, and its barrier depends on the cell's size. It was searched with PET-MAD, on which its way between the saddles rests. The other methods have only the saddle that is highest in the main one.", "known_errors": ["The checks against measurements give mean differences, for r²SCAN+rVV10 unless another method is named. Our marks were set beforehand. A value's is in brackets, and changes between compositions or stresses have to be within 50% of their size, with 80% going the right way.", "The polarisation, against the remanent one of AlScN, AlBN, AlYN, AlGdN, GaScN and ZnMgO films: 7% off on 15 values (mark 10%); the changes are 37% off; 6 of 6 go the right way. This met our marks.", "The steepest slope of a uniform reversal's energy against its polarisation, in stress-free cells, against alloy films' coercive fields: 4.0 times as large on 9 values (mark 50%). This missed our marks. In clamped AlScN it's 6 times. Films switch by nuclei and moving walls.", "That slope's relative changes, against those of coercive fields: the changes are 39% off; 12 of 14 go the right way. This met our marks.", "Barriers have no measured values. Other dopants weren't checked, nor the effects of vacancies.", "VASP's r²SCAN+rVV10 differs by 1% on 6 barriers (of 228 meV per formula unit on average).", "In undoped crystals, on 24 barriers (of 409 meV per formula unit on average), the differences from the RPA are 3% for r²SCAN+rVV10, 4% for r²SCAN, 8% for PBEsol, 4% for LDA and 2% for HSE06.", "The free path is searched twice, the second time harder, and the lower sound one is kept. ", "Our DFT code warns that the Berry phases' mesh is coarse, but 2×2×4 k-points changed 7 polarisations by 0.2% at most.", "Another quasi-random arrangement of the dopants changed 12 uniform barriers by 4% on average, and 19 meV per formula unit at most."], "starting_state": {"r²SCAN+rVV10": {"a_A": 3.239, "c_A": 5.004, "c_over_a": 1.545, "mean_u": 0.3904, "least_and_most_buckling_of_a_column_A": [0.24, 0.64], "volume_per_cation_site_A3": 22.73, "by_element": {"Al": {"coordination": 4.0, "bond_A": 1.912, "bader_charge_e": 2.49}, "Lu": {"coordination": 4.0, "bond_A": 2.161, "bader_charge_e": 1.94}, "N": {"coordination": 3.8, "bond_A": 1.931, "bader_charge_e": -2.4}}, "mean_stress_in_the_plane_GPa": 3.6}, "gap_eV": {"r²SCAN+rVV10": 4.04, "HSE06": 4.78}}, "uniform_reversal": {"by the layered hexagonal structure": {"motion": "Each buckled layer flattens, and buckles the other way.", "barrier_meV_per_formula_unit": {"r²SCAN+rVV10": 312.9, "r²SCAN": 319.7, "PBEsol": 273.2, "LDA": 275.8, "HSE06": 320.3}, "polarisation_uC_per_cm2": {"r²SCAN+rVV10": 116.5, "r²SCAN": 116.5, "PBEsol": 115.2, "LDA": 116.8}, "steepest_slope_as_a_field_there_and_back_MV_per_cm": {"r²SCAN+rVV10": [28.4, 28.4], "r²SCAN": [28.7, 28.7], "PBEsol": [25.4, 25.4], "LDA": [26.4, 26.4]}, "reversed_state's_energy_meV_per_formula_unit": {"r²SCAN+rVV10": 2.4, "r²SCAN": 2.3, "PBEsol": 2.0, "LDA": 2.1}, "r²SCAN+rVV10": {"anions'_mean_travel_against_the_cations_A": 1.096, "effective_charge_of_an_anion_over_that_travel_e": -3.02, "images": {"charge_switched_uC_per_cm2": [0.0, 7.4, 18.2, 34.3, 57.4, 85.8, 116.8, 147.1, 175.4, 198.4, 214.6, 225.5, 233.0], "energy_meV_per_formula_unit": [0.0, 14.1, 54.6, 119.1, 204.0, 281.4, 312.8, 282.9, 206.8, 122.4, 57.5, 16.7, 2.4], "largest_force_left_eV_per_A": 0.04}}, "top": {"r²SCAN+rVV10": {"a_A": 3.239, "c_A": 4.508, "c_over_a": 1.392, "mean_u": 0.5003, "least_and_most_buckling_of_a_column_A": [-0.01, 0.01], "volume_per_cation_site_A3": 20.48, "by_element": {"Al": {"coordination": 3.6, "bond_A": 1.861, "bader_charge_e": 2.52}, "Lu": {"coordination": 4.6, "bond_A": 2.125, "bader_charge_e": 1.9}, "N": {"coordination": 3.5, "bond_A": 1.883, "bader_charge_e": -2.41}}, "mean_stress_in_the_plane_GPa": -21.9}, "gap_eV": {"r²SCAN+rVV10": 2.58, "HSE06": 3.34}}}}, "lowest_free_path_found": {"search": "PET-MAD relaxed 10 paths, towards 1 reversed state. The one that was kept, by its r²SCAN+rVV10 top, began as the route by the layered hexagonal structure, taken by single columns. It has 21 high summits in PET-MAD, of which r²SCAN+rVV10 refined 1.", "barrier_meV_per_formula_unit": {"r²SCAN+rVV10": 72.3, "r²SCAN": 69.6, "PBEsol": 69.7, "LDA": 72.6, "HSE06": 68.7}, "r²SCAN+rVV10": {"barrier_eV_per_cell": 3.47, "barrier_over_the_lowest_uniform_one": 0.23, "columns_at_the_top": {"under a fifth of the way": 13, "on their way": 1, "over four fifths of the way": 10}}, "top": {"r²SCAN+rVV10": {"a_A": 3.239, "c_A": 5.038, "c_over_a": 1.555, "mean_u": 0.4836, "least_and_most_buckling_of_a_column_A": [-0.65, 0.64], "volume_per_cation_site_A3": 22.89, "by_element": {"Al": {"coordination": 3.9, "bond_A": 1.902, "bader_charge_e": 2.49}, "Lu": {"coordination": 4.1, "bond_A": 2.165, "bader_charge_e": 1.95}, "N": {"coordination": 3.7, "bond_A": 1.921, "bader_charge_e": -2.4}}, "mean_stress_in_the_plane_GPa": 1.5}, "gap_eV": {"r²SCAN+rVV10": 3.54, "HSE06": 4.27}}}, "changes": {"from": "AlN with Lu on 16.7% of the cation sites, as a (0001) film at 0% biaxial strain", "the barrier to uniform reversal by the layered hexagonal structure, in meV per formula unit": {"r²SCAN+rVV10": -68.5, "r²SCAN": -67.0, "PBEsol": -67.0, "LDA": -70.0, "HSE06": -67.1, "methods_agree_on_the_sign": "yes"}, "the barrier on the lowest free path found, in meV per formula unit": {"r²SCAN+rVV10": -4.7, "r²SCAN": -3.4, "PBEsol": -5.5, "LDA": -6.3, "HSE06": -3.3, "methods_agree_on_the_sign": "yes"}, "the polarisation that reverses by the layered hexagonal structure, in μC/cm²": {"r²SCAN+rVV10": -5.4, "r²SCAN": -5.3, "PBEsol": -5.7, "LDA": -5.9, "methods_agree_on_the_sign": "yes"}}, "r²SCAN+rVV10_structure_at_the_top_by_the_layered_hexagonal_structure": {"cell_A": [[9.717, 0.0, 0.0], [0.0, 11.221, 0.0], [0.0, 0.0, 9.016]], "fractional_positions": {"Al": "0.0003 0.0028 0.9700; 0.1610 0.2463 0.9695; 0.9982 0.1633 0.2217; 0.1641 0.4086 0.2112; 0.9938 0.0015 0.4754; 0.1565 0.2477 0.4749; 0.9954 0.1665 0.7235; 0.1576 0.4072 0.7312; 0.0051 0.5025 0.9619; 0.1594 0.7567 0.9705; 0.0046 0.6730 0.2178; 0.1617 0.9253 0.2125; 0.9981 0.5032 0.4844; 0.1565 0.7547 0.4738; 0.9965 0.6676 0.7276; 0.1581 0.9234 0.7318; 0.3284 0.0022 0.9712; 0.5001 0.2466 0.9789; 0.3277 0.1715 0.2127; 0.5023 0.4022 0.2183; 0.5049 0.2437 0.4665; 0.3281 0.1651 0.7322; 0.3315 0.4909 0.9716; 0.4985 0.7515 0.9661; 0.4973 0.9278 0.2228; 0.5042 0.7541 0.4797; 0.5025 0.9227 0.7223; 0.8348 0.2536 0.9665; 0.6690 0.1629 0.2308; 0.6736 0.9982 0.4745; 0.8341 0.2499 0.4795; 0.6711 0.1625 0.7148; 0.8397 0.4187 0.7242; 0.6700 0.5011 0.9687; 0.8391 0.7482 0.9663; 0.8405 0.9191 0.2293; 0.6738 0.5010 0.4770; 0.8379 0.7510 0.4805; 0.6745 0.6726 0.7240; 0.8383 0.9157 0.7171", "Lu": "0.3286 0.0044 0.4733; 0.5108 0.4054 0.7261; 0.3255 0.6635 0.2187; 0.3294 0.4867 0.4688; 0.3285 0.6704 0.7241; 0.6710 0.9998 0.9725; 0.8442 0.4159 0.2230; 0.6681 0.6726 0.2227", "N": "0.9994 0.0043 0.2213; 0.1585 0.2461 0.2132; 0.9967 0.1639 0.4787; 0.1402 0.4046 0.4750; 0.9957 0.0046 0.7244; 0.1618 0.2436 0.7313; 0.9943 0.1668 0.9670; 0.1636 0.4114 0.9681; 0.0265 0.5152 0.2187; 0.1521 0.7667 0.2104; 0.0004 0.6651 0.4805; 0.1455 0.9126 0.4731; 0.0029 0.5016 0.7278; 0.1459 0.7636 0.7340; 0.9999 0.6651 0.9653; 0.1644 0.9234 0.9716; 0.3294 0.0066 0.2166; 0.5011 0.2386 0.2206; 0.3291 0.1909 0.4695; 0.5252 0.4044 0.4687; 0.3282 0.9997 0.7282; 0.5001 0.2221 0.7240; 0.3308 0.1686 0.9754; 0.5020 0.4131 0.9746; 0.3345 0.4717 0.2159; 0.4936 0.7712 0.2212; 0.3293 0.6814 0.4738; 0.5156 0.9147 0.4788; 0.3191 0.4847 0.7257; 0.5172 0.7601 0.7248; 0.3305 0.6620 0.9715; 0.4822 0.9127 0.9665; 0.6697 0.9984 0.2290; 0.8341 0.2336 0.2296; 0.6701 0.1630 0.4731; 0.8362 0.4182 0.4808; 0.6740 0.9990 0.7180; 0.8316 0.2529 0.7164; 0.6700 0.1839 0.9728; 0.8399 0.4183 0.9663; 0.6530 0.4907 0.2140; 0.8523 0.7597 0.2302; 0.6684 0.6662 0.4797; 0.8350 0.9160 0.4750; 0.6875 0.5117 0.7318; 0.8364 0.7528 0.7167; 0.6688 0.6706 0.9668; 0.8535 0.9064 0.9717"}}, "run_times": ["one route's r²SCAN+rVV10 relaxations and elastic bands in our DFT code, with starts and steps from PET-MAD (96 atoms): 753 s on 8 vCPUs (Intel Xeon).", "a search for paths with PET-MAD, and its r²SCAN+rVV10 saddles in our DFT code, 2 runs (96 atoms): 2,619 to 5,499 s each on 16 vCPUs (AMD EPYC, Intel Xeon).", "r²SCAN+rVV10 single points in our DFT code, with a search for lower electronic states and Bader charges (96 atoms): 309 s on 8 vCPUs (Intel Xeon).", "the phases, bands and saddle relaxed again in r²SCAN, in our DFT code, with steps from PET-MAD (96 atoms): 1,102 s on 8 vCPUs (Intel Xeon).", "r²SCAN single points in our DFT code, with a search for lower electronic states (96 atoms): 66 s on 8 vCPUs (AMD EPYC 9755).", "the phases, bands and saddle relaxed again in PBEsol, in our DFT code, with steps from PET-MAD (96 atoms): 356 s on 8 vCPUs (Intel Xeon).", "PBEsol single points in our DFT code, with a search for lower electronic states (96 atoms): 188 s on 8 vCPUs (Intel Xeon).", "the phases, bands and saddle relaxed again in LDA, in our DFT code, with steps from PET-MAD (96 atoms): 444 s on 8 vCPUs (Intel Xeon).", "LDA single points in our DFT code, with a search for lower electronic states (96 atoms): 51 s on 8 vCPUs (AMD EPYC 9755).", "HSE06 single points in our DFT code, with a search for lower electronic states (96 atoms): 26 s on one H100.", "r²SCAN+rVV10 single points in our DFT code, with a search for lower electronic states and Berry phases (96 atoms): 380 s on 8 vCPUs (Intel Xeon).", "r²SCAN single points in our DFT code, with a search for lower electronic states and Berry phases (96 atoms): 153 s on 8 vCPUs (AMD EPYC 9755).", "PBEsol single points in our DFT code, with a search for lower electronic states and Berry phases (96 atoms): 144 s on 8 vCPUs (Intel Xeon).", "LDA single points in our DFT code, with a search for lower electronic states and Berry phases (96 atoms): 203 s on 8 vCPUs (Intel Xeon)."]}